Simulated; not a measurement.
{"material": "amorphous Al₀.₇Si₀.₃O₁.₆₅ on InAlAs₂", "family": "amorphous insulators on silicon, germanium and other cubic channels", "design": {"channel": "InAlAs2", "host": "Al", "guest": "Si", "share": 0.3, "nitrogen": 0}, "what": "one periodic stack of amorphous Al₀.₇Si₀.₃O₁.₆₅ and InAlAs₂(001), with two interfaces", "formula": "Al68In24As40O116Si19", "method": "A stack is periodic, with two abrupt interfaces on InAlAs₂(001), and has no native oxide, interlayer, hydrogen or fixed charge. Both of the channel's faces end in Al and In. The insulator has just enough extra anions to take the electrons of the faces' cut bonds. The channel is an unstrained, ordered cell of eight atoms, and not a random alloy. The insulator was melted and quenched between the faces by the learned potential PET-MAD, with every mass set to 25 u, under restraints that keep the channel whole, its back bonds free of anions, the anions apart and the film unpolarised. Then r²SCAN relaxed it for up to about eight steps at one k-point, with the channel's inner planes held, and lined up the two sides by the potentials at their atoms. The insulator's edges are medians over 6 cells of the glass alone, which PET-MAD quenched and r²SCAN relaxed. They are from PBE0 with 1/ε∞ of exact exchange, in one snapshot of PET-MAD's zero-point and 300 K vibrations. The channel's edges are HSE06's at r²SCAN's lattice, with the valence edge raised as spin–orbit coupling raises r²SCAN's. The code is our DFT code, but for the channel's lattice and spin–orbit shift and the glass's ε∞, which are VASP's.", "check_against_measurements": {"summary": "This method failed its check, against internal photoemission from one group on 12 channels and photoemission from seven groups on silicon. Between channels, a change in the insulator's conduction edge over the channel's valence edge was 0.68 eV off (root mean square), where 0.5 was allowed and predicting no change gives 0.70. A change of insulator was 0.69 eV off for electrons, against 0.64, and 0.87 for holes, against 0.92. Without silica, both were about twice as far off as predicting no change. Against internal photoemission, the conduction edges of insulators other than silica lay 0.5 eV too low on silicon, on average, and 0.5 eV too high on germanium. Barriers for holes were 0.7 eV too high on average, and Al₂O₃'s and HfO₂'s on silicon 0.9 to 2.3 eV too high. Nine of the alloy channels weren't compared, SiGe among them. The channel's gap, which the barrier for electrons subtracts, is unchecked, as are the density, the permittivity and the bonds.", "properties": {}}, "caveats": ["The potential feels no long-range field, and it sets where the ions near the interface end up, and so the interface's dipole. Melting eight pairs again in r²SCAN moved their mean barriers by up to 0.7 eV, and the standard errors leave that out.", "A stack has a gap if r²SCAN gives it over 0.3 eV at its one k-point. The others are averaged in, and the mean is unsound if they are the majority.", "By our own rule, a cell is partly crystallised if its cations' strongest Bragg peak is over half a perfect crystal's. Glassy ones have 0.15 to 0.4 of it, and some lie between.", "The hybrid's gaps of these glasses can miss those of real films by about 2 eV either way. Silica's is 9.9 eV against a measured 8.9 (Afanas'ev and Stesmans, 2000)."], "against_photoemission": "This very pair wasn't compared. In the check's Al₂O₃ on InAlAs₂, the insulator's conduction edge over the channel's valence edge is 0.50 eV below one group's measured value, and the barrier for holes is 1.56 eV above what follows from that group's gap of the insulator. This design may miss by another amount.", "this_stack": {"electron_barrier_ev": 2.979, "hole_barrier_ev": 3.524, "r2scan_gap_at_one_k_point_ev": 1.744}, "mean_of_all_stacks": {"electron_barrier_ev": 2.9, "hole_barrier_ev": 3.607, "percent_with_a_gap": 100.0}, "partly_crystallised": false, "strongest_bragg_peak_of_the_cations": 0.183, "mean_atom_of_the_channel_faces": {"bonds_to_insulator_anions": 2.25, "bonds_to_insulator_cations": 0.375, "bonds_along_the_face": 0.0, "share_with_under_four_bonds": 0.0}, "largest_force_left_ev_angstrom": 0.131, "quench_ps": 13.8, "structure_from_learned_potential": {"lattice_angstrom": [[11.771, 0.0, 0.0], [0.0, 11.771, 0.0], [0.0, 0.0, 33.507]], "sites_fractional": [["Al", 0.0058, 0.0132, 0.4361], ["In", 0.2429, 0.235, 0.4417], ["Al", 0.022, 0.5288, 0.4349], ["In", 0.2839, 0.772, 0.4466], ["Al", 0.5048, 0.0222, 0.4493], ["In", 0.7119, 0.2303, 0.4358], ["Al", 0.4755, 0.4767, 0.4328], ["In", 0.7506, 0.7855, 0.4427], ["As", 0.1218, 0.3783, 0.3962], ["As", 0.3819, 0.12, 0.3957], ["As", 0.1221, 0.873, 0.3992], ["As", 0.3858, 0.6326, 0.396], ["As", 0.6119, 0.3763, 0.3897], ["As", 0.8827, 0.1369, 0.3955], ["As", 0.6139, 0.8974, 0.3964], ["As", 0.8805, 0.643, 0.3977], ["Al", 0.0038, 0.2583, 0.3518], ["In", 0.2482, 0.9981, 0.3521], ["Al", 0.004, 0.7562, 0.353], ["In", 0.2544, 0.5037, 0.3514], ["Al", 0.4929, 0.245, 0.3509], ["In", 0.7545, 0.0043, 0.3504], ["Al", 0.506, 0.7563, 0.3528], ["In", 0.7556, 0.5079, 0.3519], ["As", 0.1142, 0.125, 0.3074], ["As", 0.3858, 0.375, 0.3074], ["As", 0.1142, 0.625, 0.3074], ["As", 0.3858, 0.875, 0.3074], ["As", 0.6142, 0.125, 0.3074], ["As", 0.8858, 0.375, 0.3074], ["As", 0.6142, 0.625, 0.3074], ["As", 0.8858, 0.875, 0.3074], ["Al", 0.0, 0.0, 0.2635], ["In", 0.25, 0.25, 0.2635], ["Al", 0.0, 0.5, 0.2635], ["In", 0.25, 0.75, 0.2635], ["Al", 0.5, 0.0, 0.2635], ["In", 0.75, 0.25, 0.2635], ["Al", 0.5, 0.5, 0.2635], ["In", 0.75, 0.75, 0.2635], ["As", 0.1142, 0.375, 0.2196], ["As", 0.3858, 0.125, 0.2196], ["As", 0.1142, 0.875, 0.2196], ["As", 0.3858, 0.625, 0.2196], ["As", 0.6142, 0.375, 0.2196], ["As", 0.8858, 0.125, 0.2196], ["As", 0.6142, 0.875, 0.2196], ["As", 0.8858, 0.625, 0.2196], ["Al", 0.0, 0.25, 0.1756], ["In", 0.25, 0.0, 0.1756], ["Al", 0.0, 0.75, 0.1756], ["In", 0.25, 0.5, 0.1756], ["Al", 0.5, 0.25, 0.1756], ["In", 0.75, 0.0, 0.1756], ["Al", 0.5, 0.75, 0.1756], ["In", 0.75, 0.5, 0.1756], ["As", 0.1142, 0.125, 0.1317], ["As", 0.3858, 0.375, 0.1317], ["As", 0.1142, 0.625, 0.1317], ["As", 0.3858, 0.875, 0.1317], ["As", 0.6142, 0.125, 0.1317], ["As", 0.8858, 0.375, 0.1317], ["As", 0.6142, 0.625, 0.1317], ["As", 0.8858, 0.875, 0.1317], ["Al", 0.9941, 0.0054, 0.0911], ["In", 0.2424, 0.2644, 0.085], ["Al", 0.0037, 0.4967, 0.0873], ["In", 0.253, 0.7462, 0.0871], ["Al", 0.4964, 0.9991, 0.0898], ["In", 0.7474, 0.2579, 0.0887], ["Al", 0.4951, 0.4999, 0.0883], ["In", 0.7501, 0.7521, 0.0873], ["As", 0.0919, 0.3692, 0.038], ["As", 0.3968, 0.1323, 0.046], ["As", 0.109, 0.8829, 0.0508], ["As", 0.3743, 0.6081, 0.0419], ["As", 0.6164, 0.3845, 0.0449], ["As", 0.8806, 0.1256, 0.0464], ["As", 0.5898, 0.8611, 0.0456], ["As", 0.9015, 0.6344, 0.0447], ["Al", 0.9812, 0.1842, 0.9851], ["In", 0.2334, 0.0252, 0.0129], ["Al", 0.0152, 0.7643, 0.9996], ["In", 0.2101, 0.5144, 0.995], ["Al", 0.5222, 0.2446, 0.0007], ["In", 0.7174, 0.0108, 0.0155], ["Al", 0.486, 0.7274, 0.9964], ["In", 0.7358, 0.539, 0.0083], ["O", 0.2786, 0.4383, 0.7952], ["Si", 0.2422, 0.7982, 0.9541], ["Al", 0.2143, 0.7261, 0.8619], ["O", 0.9754, 0.7913, 0.5108], ["O", 0.378, 0.0497, 0.5626], ["O", 0.7439, 0.396, 0.6614], ["Al", 0.5625, 0.6282, 0.5103], ["O", 0.5807, 0.969, 0.4938], ["Al", 0.1605, 0.1982, 0.8641], ["Al", 0.6483, 0.2536, 0.557], ["O", 0.8232, 0.5789, 0.6098], ["O", 0.8593, 0.5829, 0.8647], ["O", 0.2434, 0.3514, 0.7248], ["Si", 0.3212, 0.3435, 0.764], ["O", 0.0266, 0.7033, 0.6249], ["O", 0.3289, 0.1936, 0.678], ["O", 0.3292, 0.2089, 0.5037], ["O", 0.9776, 0.7328, 0.7996], ["O", 0.5668, 0.518, 0.4721], ["O", 0.451, 0.3647, 0.7477], ["Si", 0.4191, 0.3972, 0.9328], ["O", 0.7544, 0.0777, 0.6294], ["O", 0.1958, 0.3483, 0.6483], ["O", 0.8921, 0.9168, 0.8898], ["Al", 0.4098, 0.072, 0.6955], ["O", 0.3153, 0.2204, 0.7854], ["Al", 0.9767, 0.1999, 0.7228], ["O", 0.73, 0.3585, 0.581], ["O", 0.1075, 0.1927, 0.7001], ["O", 0.4428, 0.843, 0.5436], ["O", 0.6866, 0.543, 0.5323], ["Al", 0.763, 0.5469, 0.6599], ["O", 0.359, 0.7993, 0.7589], ["O", 0.2876, 0.4602, 0.9369], ["Al", 0.4334, 0.2306, 0.6388], ["O", 0.7748, 0.5018, 0.9479], ["Si", 0.5323, 0.6574, 0.6799], ["O", 0.3639, 0.4786, 0.6075], ["O", 0.1188, 0.8851, 0.583], ["O", 0.2998, 0.1419, 0.8681], ["Si", 0.6631, 0.1044, 0.936], ["O", 0.912, 0.8221, 0.9707], ["O", 0.9819, 0.014, 0.531], ["O", 0.0205, 0.4805, 0.6117], ["Si", 0.3647, 0.8194, 0.7109], ["O", 0.1805, 0.572, 0.8626], ["O", 0.6347, 0.1579, 0.982], ["Al", 0.8457, 0.9722, 0.7252], ["O", 0.3418, 0.2525, 0.5954], ["Si", 0.9023, 0.3679, 0.5008], ["Al", 0.09, 0.701, 0.5041], ["O", 0.5389, 0.1068, 0.9165], ["Si", 0.3811, 0.8528, 0.8024], ["Si", 0.8819, 0.0748, 0.6478], ["Al", 0.0604, 0.4823, 0.5621], ["Al", 0.6363, 0.5765, 0.9319], ["O", 0.8357, 0.6124, 0.7464], ["O", 0.0845, 0.6283, 0.5504], ["O", 0.0312, 0.4763, 0.7451], ["O", 0.8764, 0.8413, 0.7499], ["O", 0.8943, 0.3649, 0.8848], ["Al", 0.0963, 0.0515, 0.9395], ["O", 0.4938, 0.0904, 0.7366], ["O", 0.945, 0.4392, 0.4642], ["O", 0.4856, 0.1112, 0.8371], ["Al", 0.5043, 0.8363, 0.4929], ["O", 0.9342, 0.9692, 0.8189], ["Si", 0.5276, 0.4184, 0.713], ["O", 0.4962, 0.0936, 0.6519], ["O", 0.1909, 0.9338, 0.9527], ["O", 0.2966, 0.969, 0.8083], ["O", 0.2898, 0.747, 0.6792], ["O", 0.4675, 0.6643, 0.6339], ["O", 0.1504, 0.7174, 0.9806], ["Al", 0.6146, 0.08, 0.6208], ["O", 0.6721, 0.2152, 0.7194], ["O", 0.5181, 0.4888, 0.9332], ["Al", 0.0622, 0.016, 0.5792], ["O", 0.802, 0.7897, 0.8331], ["O", 0.7008, 0.9929, 0.721], ["O", 0.0499, 0.4874, 0.9358], ["O", 0.0983, 0.1052, 0.4637], ["O", 0.6664, 0.6453, 0.6748], ["Al", 0.1419, 0.9513, 0.8144], ["Si", 0.9081, 0.909, 0.511], ["O", 0.3324, 0.7644, 0.834], ["Si", 0.6302, 0.0975, 0.7393], ["O", 0.7029, 0.6251, 0.8022], ["O", 0.5524, 0.1682, 0.4607], ["O", 0.1491, 0.1263, 0.5533], ["O", 0.8822, 0.1908, 0.6771], ["O", 0.6532, 0.4449, 0.7327], ["Al", 0.3435, 0.762, 0.6315], ["Al", 0.3432, 0.1114, 0.8165], ["O", 0.9675, 0.2548, 0.5108], ["O", 0.0242, 0.4411, 0.8169], ["Al", 0.8217, 0.7252, 0.7837], ["O", 0.368, 0.7987, 0.9749], ["O", 0.41, 0.9026, 0.4578], ["Si", 0.5858, 0.0193, 0.8221], ["O", 0.9133, 0.4541, 0.5407], ["O", 0.4705, 0.6152, 0.5564], ["O", 0.4267, 0.3178, 0.894], ["O", 0.2282, 0.7599, 0.5076], ["O", 0.1749, 0.3945, 0.5592], ["Al", 0.781, 0.29, 0.6981], ["O", 0.9252, 0.2854, 0.9522], ["O", 0.1687, 0.3513, 0.8686], ["O", 0.9041, 0.9715, 0.6779], ["O", 0.5826, 0.982, 0.5807], ["Si", 0.2103, 0.2722, 0.6872], ["O", 0.5083, 0.9073, 0.8096], ["O", 0.1288, 0.1419, 0.9812], ["Al", 0.6487, 0.4283, 0.5015], ["Al", 0.866, 0.9307, 0.9408], ["Al", 0.1688, 0.4558, 0.8272], ["O", 0.5764, 0.2311, 0.6048], ["O", 0.5219, 0.3421, 0.6686], ["Al", 0.9017, 0.2176, 0.8984], ["O", 0.6539, 0.0864, 0.7876], ["O", 0.0491, 0.7143, 0.7245], ["O", 0.2735, 0.7129, 0.5878], ["O", 0.108, 0.8384, 0.8504], ["O", 0.1025, 0.6244, 0.4606], ["O", 0.4055, 0.8895, 0.6189], ["O", 0.8947, 0.9419, 0.463], ["Al", 0.255, 0.3785, 0.6024], ["Si", 0.9617, 0.3849, 0.7716], ["O", 0.7867, 0.9045, 0.5318], ["O", 0.6083, 0.6533, 0.9787], ["Al", 0.8965, 0.458, 0.8437], ["O", 0.6469, 0.6621, 0.8919], ["Al", 0.3481, 0.7197, 0.5389], ["O", 0.9765, 0.0801, 0.6135], ["O", 0.4265, 0.316, 0.972], ["O", 0.7225, 0.981, 0.9514], ["Al", 0.7393, 0.6638, 0.8534], ["Al", 0.9487, 0.8329, 0.8429], ["O", 0.9092, 0.5693, 0.6746], ["Al", 0.444, 0.1752, 0.8847], ["Al", 0.2951, 0.1662, 0.5537], ["Al", 0.6328, 0.3632, 0.6273], ["O", 0.9196, 0.0844, 0.7518], ["O", 0.0654, 0.1519, 0.9013], ["O", 0.5555, 0.3257, 0.5221], ["Si", 0.4707, 0.5559, 0.6008], ["O", 0.8885, 0.3307, 0.7304], ["O", 0.7649, 0.1622, 0.912], ["O", 0.7657, 0.3425, 0.4906], ["O", 0.952, 0.0486, 0.9561], ["O", 0.8333, 0.4218, 0.7956], ["O", 0.339, 0.9493, 0.7019], ["Al", 0.9086, 0.4314, 0.933], ["O", 0.399, 0.3656, 0.4538], ["O", 0.1166, 0.1004, 0.8239], ["Al", 0.7377, 0.5144, 0.7683], ["O", 0.6347, 0.7489, 0.4904], ["O", 0.4802, 0.5437, 0.6999], ["O", 0.1023, 0.9019, 0.7676], ["O", 0.4965, 0.7748, 0.7005], ["Al", 0.9699, 0.1191, 0.8026], ["O", 0.0127, 0.2554, 0.7793], ["Al", 0.8263, 0.0149, 0.8546], ["Al", 0.1664, 0.4698, 0.9041], ["Al", 0.7839, 0.493, 0.5685], ["Si", 0.4449, 0.9428, 0.5778], ["Si", 0.0147, 0.8026, 0.7582], ["Al", 0.9703, 0.5914, 0.7231], ["Al", 0.6726, 0.9969, 0.5344], ["Al", 0.0531, 0.1378, 0.5123], ["O", 0.2452, 0.7446, 0.9114], ["Si", 0.9595, 0.5887, 0.6292], ["O", 0.888, 0.1545, 0.8484], ["O", 0.4302, 0.6962, 0.4924], ["O", 0.7063, 0.1364, 0.5381], ["O", 0.6798, 0.9957, 0.8554], ["Al", 0.4585, 0.2646, 0.4863], ["O", 0.5912, 0.4985, 0.611], ["Al", 0.1204, 0.7412, 0.5871]]}, "structure_after_r2scan": {"lattice_angstrom": [[11.771, 0.0, 0.0], [0.0, 11.771, 0.0], [0.0, 0.0, 33.507]], "sites_fractional": [["Al", 0.0085, 0.0076, 0.4343], ["In", 0.2459, 0.2299, 0.4404], ["Al", 0.0223, 0.5195, 0.4332], ["In", 0.2862, 0.7645, 0.4453], ["Al", 0.5075, 0.0121, 0.4477], ["In", 0.7141, 0.2209, 0.4358], ["Al", 0.4767, 0.4672, 0.432], ["In", 0.7551, 0.7804, 0.4425], ["As", 0.125, 0.3725, 0.3952], ["As", 0.3831, 0.1147, 0.3947], ["As", 0.1233, 0.8659, 0.3986], ["As", 0.3896, 0.6269, 0.3955], ["As", 0.615, 0.3684, 0.3896], ["As", 0.8841, 0.1333, 0.3951], ["As", 0.6167, 0.8905, 0.3959], ["As", 0.8808, 0.6381, 0.3977], ["Al", 0.0033, 0.2566, 0.3513], ["In", 0.2462, 0.9949, 0.3518], ["Al", 0.0023, 0.7534, 0.3526], ["In", 0.2545, 0.5029, 0.3511], ["Al", 0.4922, 0.243, 0.3504], ["In", 0.7538, 0.0026, 0.3503], ["Al", 0.5056, 0.7542, 0.3522], ["In", 0.754, 0.5054, 0.3519], ["As", 0.1142, 0.125, 0.3074], ["As", 0.3858, 0.375, 0.3074], ["As", 0.1142, 0.625, 0.3074], ["As", 0.3858, 0.875, 0.3074], ["As", 0.6142, 0.125, 0.3074], ["As", 0.8858, 0.375, 0.3074], ["As", 0.6142, 0.625, 0.3074], ["As", 0.8858, 0.875, 0.3074], ["Al", 0.0, 0.0, 0.2635], ["In", 0.25, 0.25, 0.2635], ["Al", 0.0, 0.5, 0.2635], ["In", 0.25, 0.75, 0.2635], ["Al", 0.5, 0.0, 0.2635], ["In", 0.75, 0.25, 0.2635], ["Al", 0.5, 0.5, 0.2635], ["In", 0.75, 0.75, 0.2635], ["As", 0.1142, 0.375, 0.2196], ["As", 0.3858, 0.125, 0.2196], ["As", 0.1142, 0.875, 0.2196], ["As", 0.3858, 0.625, 0.2196], ["As", 0.6142, 0.375, 0.2196], ["As", 0.8858, 0.125, 0.2196], ["As", 0.6142, 0.875, 0.2196], ["As", 0.8858, 0.625, 0.2196], ["Al", 0.0, 0.25, 0.1756], ["In", 0.25, 0.0, 0.1756], ["Al", 0.0, 0.75, 0.1756], ["In", 0.25, 0.5, 0.1756], ["Al", 0.5, 0.25, 0.1756], ["In", 0.75, 0.0, 0.1756], ["Al", 0.5, 0.75, 0.1756], ["In", 0.75, 0.5, 0.1756], ["As", 0.1142, 0.125, 0.1317], ["As", 0.3858, 0.375, 0.1317], ["As", 0.1142, 0.625, 0.1317], ["As", 0.3858, 0.875, 0.1317], ["As", 0.6142, 0.125, 0.1317], ["As", 0.8858, 0.375, 0.1317], ["As", 0.6142, 0.625, 0.1317], ["As", 0.8858, 0.875, 0.1317], ["Al", 0.9967, 0.0028, 0.09], ["In", 0.2439, 0.2615, 0.0849], ["Al", 0.0051, 0.4946, 0.0865], ["In", 0.2552, 0.7439, 0.0869], ["Al", 0.4987, 0.9963, 0.0888], ["In", 0.7495, 0.2556, 0.0883], ["Al", 0.4975, 0.4971, 0.0874], ["In", 0.7515, 0.7501, 0.0871], ["As", 0.0934, 0.3637, 0.0372], ["As", 0.3985, 0.1311, 0.0454], ["As", 0.1114, 0.8787, 0.0493], ["As", 0.3764, 0.6056, 0.041], ["As", 0.6184, 0.3803, 0.0434], ["As", 0.8832, 0.1239, 0.0451], ["As", 0.5916, 0.856, 0.0442], ["As", 0.903, 0.6325, 0.044], ["Al", 0.9827, 0.1756, 0.983], ["In", 0.2366, 0.0219, 0.0118], ["Al", 0.0184, 0.7583, 0.9981], ["In", 0.2173, 0.5048, 0.9939], ["Al", 0.5255, 0.2392, 0.9994], ["In", 0.7217, 0.0053, 0.0142], ["Al", 0.4894, 0.7212, 0.9945], ["In", 0.7393, 0.5344, 0.0066], ["O", 0.2822, 0.4232, 0.7926], ["Si", 0.2447, 0.7903, 0.9524], ["Al", 0.2191, 0.7126, 0.8603], ["O", 0.9788, 0.78, 0.5076], ["O", 0.3845, 0.0367, 0.5606], ["O", 0.7489, 0.3819, 0.6588], ["Al", 0.565, 0.6176, 0.5089], ["O", 0.5843, 0.9576, 0.4921], ["Al", 0.1637, 0.1855, 0.8625], ["Al", 0.6549, 0.2399, 0.5547], ["O", 0.8282, 0.5641, 0.6084], ["O", 0.8649, 0.5732, 0.8614], ["O", 0.2505, 0.3368, 0.7217], ["Si", 0.3263, 0.329, 0.7615], ["O", 0.0305, 0.6894, 0.623], ["O", 0.333, 0.1772, 0.6752], ["O", 0.3322, 0.1977, 0.5025], ["O", 0.9823, 0.7179, 0.797], ["O", 0.567, 0.5059, 0.4718], ["O", 0.4565, 0.351, 0.7456], ["Si", 0.4227, 0.3865, 0.9305], ["O", 0.7602, 0.0646, 0.6272], ["O", 0.1981, 0.3297, 0.6456], ["O", 0.8947, 0.9032, 0.888], ["Al", 0.4142, 0.0558, 0.6926], ["O", 0.3197, 0.2054, 0.7824], ["Al", 0.9817, 0.1865, 0.7216], ["O", 0.7346, 0.3464, 0.5784], ["O", 0.1124, 0.1773, 0.6988], ["O", 0.4475, 0.8303, 0.5419], ["O", 0.6912, 0.5335, 0.5309], ["Al", 0.7695, 0.5325, 0.659], ["O", 0.3632, 0.7855, 0.7572], ["O", 0.2917, 0.4496, 0.9346], ["Al", 0.4384, 0.2164, 0.6367], ["O", 0.7782, 0.4924, 0.9462], ["Si", 0.536, 0.6421, 0.6772], ["O", 0.3617, 0.4667, 0.6052], ["O", 0.1208, 0.8709, 0.5801], ["O", 0.3033, 0.13, 0.8661], ["Si", 0.6644, 0.0951, 0.9345], ["O", 0.9139, 0.8124, 0.9689], ["O", 0.9869, 0.0024, 0.5289], ["O", 0.0267, 0.4668, 0.6099], ["Si", 0.3694, 0.8039, 0.7092], ["O", 0.1859, 0.5588, 0.8604], ["O", 0.6356, 0.1501, 0.9802], ["Al", 0.8511, 0.9584, 0.7231], ["O", 0.3477, 0.2393, 0.5933], ["Si", 0.9058, 0.3571, 0.499], ["Al", 0.0936, 0.6889, 0.5023], ["O", 0.5407, 0.0945, 0.9143], ["Si", 0.3839, 0.8406, 0.8006], ["Si", 0.8877, 0.0616, 0.6459], ["Al", 0.0644, 0.4688, 0.5602], ["Al", 0.6394, 0.5664, 0.9299], ["O", 0.8407, 0.5981, 0.7438], ["O", 0.0878, 0.6151, 0.5484], ["O", 0.0366, 0.4622, 0.7431], ["O", 0.8822, 0.8275, 0.7474], ["O", 0.8943, 0.3536, 0.8821], ["Al", 0.0975, 0.0416, 0.9381], ["O", 0.4993, 0.0763, 0.7331], ["O", 0.9461, 0.4269, 0.4616], ["O", 0.488, 0.0987, 0.8348], ["Al", 0.507, 0.8256, 0.491], ["O", 0.9428, 0.9548, 0.8171], ["Si", 0.5323, 0.4039, 0.7106], ["O", 0.5007, 0.0787, 0.6492], ["O", 0.1938, 0.9262, 0.9505], ["O", 0.2988, 0.9555, 0.8065], ["O", 0.2947, 0.7315, 0.6774], ["O", 0.4705, 0.6499, 0.6315], ["O", 0.1532, 0.7115, 0.9793], ["Al", 0.6203, 0.0666, 0.619], ["O", 0.678, 0.201, 0.7166], ["O", 0.5221, 0.4777, 0.9309], ["Al", 0.0669, 0.0029, 0.5771], ["O", 0.8068, 0.7777, 0.8303], ["O", 0.706, 0.9787, 0.719], ["O", 0.0513, 0.4759, 0.9323], ["O", 0.1025, 0.0974, 0.4619], ["O", 0.67, 0.6303, 0.6716], ["Al", 0.1429, 0.9379, 0.8126], ["Si", 0.913, 0.8985, 0.5086], ["O", 0.3372, 0.7514, 0.8324], ["Si", 0.6351, 0.0839, 0.7368], ["O", 0.7081, 0.6121, 0.7996], ["O", 0.5541, 0.1578, 0.4591], ["O", 0.1544, 0.1124, 0.5518], ["O", 0.8883, 0.1767, 0.6753], ["O", 0.658, 0.4322, 0.7299], ["Al", 0.3472, 0.7484, 0.6297], ["Al", 0.3444, 0.098, 0.8147], ["O", 0.9717, 0.2439, 0.5087], ["O", 0.0287, 0.4265, 0.8149], ["Al", 0.8267, 0.7109, 0.7814], ["O", 0.3712, 0.7912, 0.9726], ["O", 0.4114, 0.8942, 0.4569], ["Si", 0.5888, 0.0079, 0.8197], ["O", 0.9179, 0.4431, 0.5386], ["O", 0.4718, 0.602, 0.5543], ["O", 0.4302, 0.3064, 0.8917], ["O", 0.2312, 0.7483, 0.5062], ["O", 0.1774, 0.379, 0.5566], ["Al", 0.787, 0.2764, 0.6957], ["O", 0.927, 0.2745, 0.9493], ["O", 0.1729, 0.3385, 0.8666], ["O", 0.9088, 0.9573, 0.6756], ["O", 0.5884, 0.9687, 0.5787], ["Si", 0.2152, 0.2558, 0.6849], ["O", 0.5113, 0.8959, 0.8068], ["O", 0.13, 0.1341, 0.9792], ["Al", 0.6515, 0.4181, 0.5008], ["Al", 0.8678, 0.9207, 0.939], ["Al", 0.1738, 0.4419, 0.8252], ["O", 0.5828, 0.2165, 0.6025], ["O", 0.5266, 0.3268, 0.6664], ["Al", 0.9017, 0.2065, 0.8962], ["O", 0.6564, 0.0754, 0.7852], ["O", 0.0548, 0.7003, 0.7221], ["O", 0.2769, 0.7003, 0.586], ["O", 0.1118, 0.8235, 0.8482], ["O", 0.1054, 0.6129, 0.4587], ["O", 0.4104, 0.8751, 0.617], ["O", 0.8977, 0.9342, 0.461], ["Al", 0.2569, 0.3629, 0.6], ["Si", 0.966, 0.3718, 0.7697], ["O", 0.7908, 0.8918, 0.5291], ["O", 0.6099, 0.6449, 0.9764], ["Al", 0.9008, 0.4469, 0.8414], ["O", 0.6503, 0.6494, 0.8892], ["Al", 0.3516, 0.7078, 0.5371], ["O", 0.9817, 0.0671, 0.6114], ["O", 0.4289, 0.3058, 0.9698], ["O", 0.7248, 0.9724, 0.95], ["Al", 0.7431, 0.6523, 0.8509], ["Al", 0.9536, 0.8174, 0.8409], ["O", 0.9158, 0.5535, 0.6729], ["Al", 0.4475, 0.1638, 0.8823], ["Al", 0.3002, 0.1522, 0.552], ["Al", 0.6375, 0.3493, 0.6249], ["O", 0.9239, 0.0701, 0.7499], ["O", 0.0682, 0.1396, 0.8993], ["O", 0.5598, 0.3126, 0.5207], ["Si", 0.4705, 0.5415, 0.5985], ["O", 0.8935, 0.3178, 0.7282], ["O", 0.7649, 0.1535, 0.91], ["O", 0.7688, 0.3324, 0.4898], ["O", 0.9534, 0.0388, 0.9546], ["O", 0.8377, 0.4091, 0.7933], ["O", 0.3438, 0.9334, 0.6995], ["Al", 0.9104, 0.4203, 0.9305], ["O", 0.3999, 0.3552, 0.4525], ["O", 0.1215, 0.0879, 0.8219], ["Al", 0.7419, 0.5013, 0.766], ["O", 0.6364, 0.7374, 0.488], ["O", 0.4835, 0.528, 0.6968], ["O", 0.1081, 0.887, 0.7655], ["O", 0.501, 0.7588, 0.6985], ["Al", 0.9743, 0.1055, 0.801], ["O", 0.0162, 0.2414, 0.7771], ["Al", 0.8309, 0.9992, 0.8521], ["Al", 0.1702, 0.4577, 0.9022], ["Al", 0.7887, 0.4814, 0.5665], ["Si", 0.4505, 0.9294, 0.5762], ["Si", 0.0203, 0.7883, 0.7558], ["Al", 0.9763, 0.5775, 0.7212], ["Al", 0.6767, 0.9843, 0.5324], ["Al", 0.0584, 0.1275, 0.511], ["O", 0.2468, 0.734, 0.9099], ["Si", 0.9645, 0.5742, 0.6274], ["O", 0.8909, 0.1398, 0.8465], ["O", 0.4332, 0.686, 0.4904], ["O", 0.7124, 0.1235, 0.5349], ["O", 0.6839, 0.9825, 0.8524], ["Al", 0.4608, 0.2541, 0.4851], ["O", 0.5893, 0.4807, 0.6078], ["Al", 0.1243, 0.7277, 0.5853]]}, "definitions": "The barrier for holes is the channel's valence edge less the insulator's, and that for electrons is the insulator's conduction edge less the channel's. By our own rule, the glass's valence edge passes over one filled level for every 20 anions, which in oxides usually puts it 0.2 to 0.7 eV under the highest, and with nitrogen can put it further. Its conduction edge passes over up to as many empty levels that are spread over fewer than ten atoms.", "run_times": ["r²SCAN and HSE06 on the channel's crystal in our DFT code (8 atoms): 322 s on 16 vCPUs (Intel Xeon).", "melt, quench and vibrations of the glass with PET-MAD, 6 runs (122 atoms): 1,939 to 2,261 s each on 4 vCPUs (AMD EPYC, Intel Xeon).", "r²SCAN relaxation of the glass in our DFT code, 6 runs (122 atoms): 97 to 336 s each on 16 vCPUs (AMD EPYC, Intel Xeon).", "levels of the glass in our DFT code, once with HSE06 and twice with dielectric-dependent PBE0, 6 runs (122 atoms): 254 to 381 s each on 16 vCPUs (Intel Xeon).", "melt and quench of the insulator on the channel with PET-MAD, 10 runs (267 atoms): 872 to 1,167 s each on 16 vCPUs (AMD EPYC, Intel Xeon).", "r²SCAN relaxation of the stack in our DFT code, 10 runs (267 atoms): 198 to 991 s each on 16 vCPUs (AMD EPYC, Intel Xeon)."]}